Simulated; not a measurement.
{"formula": "ScInO3", "space_group": "R-3", "property": "vacancy", "of": {"defect": "Sc vacancy", "charge": 0}, "method": {"name": "r²SCAN supercell, relaxed in a fixed cell", "program": "dft", "known_error": "In 25 pure metals the vacancy's energy was 0.3 eV from the measured one on average and up to 1.1 eV off, and five vacancies other than O's in compounds with a gap were 0.2 to 1.1 eV too low; no alloy or metallic compound was checked, and of magnetic compounds only two oxides, whose O vacancies were 0.3 and 0.9 eV too high."}, "notes": ["It is in a supercell of 80 atoms that repeats every 10.8 Å.", "In the compound the chemical potential of Sc is at most its element's, and wherever it is lower, the vacancy costs less by as much.", "Only the neutral defect was calculated, though in a crystal with a gap a charged one may cost less.", "The remaining notes are on the crystal's structure and ground state.", "The gap in r²SCAN is typically 20 to 30% too narrow, by our tests."], "caution": "Some of these results are doubtful; see the notes after them.", "structure": {"cell": {"a": 5.418, "c": 14.408}, "sites": [["Sc", "6c", 0, 0, 0.1455], ["In", "6c", 0, 0, 0.3579], ["O", "18f", 0.0082, 0.3029, 0.7519]], "relaxed_in": "r²SCAN", "starting_structure": "a calculated one from the Open Quantum Materials Database"}, "values": {"formation_energy_with_its_atom_put_in_its_element_eV": 14.06, "the_same_with_no_atom_moved_eV": 15.55, "element_as": "hcp Sc (space group P6_3/mmc, ferromagnetic in r²SCAN, unlike the real metal; the moments lower that metal by about 40 meV per Sc atom)", "change_of_net_moment_muB": 1.0}, "ground_state": {"method": "r²SCAN", "program": "dft", "energy_above_hull_meV_per_atom": 37, "magnetic_order": "none"}, "notes_on_the_results": {"notes": ["Relaxing moves the nearest atoms: 6 O by between 0.32 Å inwards and 0.28 Å outwards. That counts only the distance from the site, and the whole move is up to 1.07 Å. The distances that shorten by 0.4 Å or more, to under 3.6 Å, are 1 O–O from 3.04 to 1.33 Å, 1 O–Sc from 3.66 to 3.19 Å, 1 O–Sc from 4.08 to 3.22 Å, 1 In–O from 3.76 to 2.97 Å, 1 In–O from 3.76 to 3.16 Å, 1 In–O from 4.35 to 3.55 Å and 1 more, which may include new bonds.", "The crystal's gap in r²SCAN is 3.90 eV, and the vacancy leaves 2.0 electrons in it, about 0.4 eV above the valence band, and 1.0 empty states in it, about 1.0 eV above the valence band. Further filled levels lie up to about 0.3 eV above the valence band.", "Many real oxides, nitrides and halides trap a hole on one or two anions beside a cation's vacancy, and a functional without exact exchange tends to spread it. So such a vacancy's empty levels may lie much deeper in the gap, and nothing here shows that it is a shallow acceptor.", "A learned potential (PET-OMat) gave DFT its first guess. It also pushed the atoms around this vacancy to look for other minima, and the lowest that it reached in that way led DFT to the form that counts. Such a search can miss a still lower one. Six further starting structures for DFT had a new bond between two of the vacancy's anions, or one anion moved into the empty site. Those gave no clearly lower form. Also relaxed: the same site from a starting structure with bonded anions, 0.11 eV higher (its largest move is O's 1.94 Å, its shortest new contact is O–O at 1.35 Å and its highest filled level lies about 1.1 eV above the valence band); the same site from its first guess, 0.32 eV higher (its largest move is O's 0.28 Å); the same site from a starting structure with bonded anions, 0.42 eV higher (its largest move is O's 1.66 Å, its shortest new contact is O–O at 1.37 Å and its highest filled level lies about 0.6 eV above the valence band); the same site from a starting structure with bonded anions, 1.13 eV higher."]}, "run_times": {"this_property": ["The learned potential PET-OMat, relaxations of a supercell with a vacancy (79 atoms, 1 defect position): 54 s on 16 vCPUs (Intel Xeon).", "r²SCAN relaxation in a fixed cell, 17 runs (9 k-points): from 26 s (79 atoms, 5 steps) to 3.5 min (79 atoms, spin-polarised, 11 steps) on 16 vCPUs, summing to 21 min.", "r²SCAN single point, 20 runs (79 atoms, spin-polarised): from 14 s to 2.2 min (both of those: 9 k-points) on 16 vCPUs, summing to 18 min.", "r²SCAN single point, 2 runs (10 atoms): 5 s (72 k-points) and 7 s (128 k-points) on 4 vCPUs (Intel Xeon).", "Together these used 11 vCPU-hours.", "Its runs, timed or not, include those on the perfect crystal, but not any shared ones behind its element's energy."]}}